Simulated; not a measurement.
{"formula": "CuScTiS4", "space_group": "Imma", "property": "electric field gradients and quadrupole couplings", "method": {"name": "r²SCAN", "program": "dft", "known_error": "In our tests on 74 crystals, 83 quadrupole couplings of various elements lay typically 10% from the measured ones, and within 25% four times in five, though small ones can be far off."}, "notes": ["The gradients are for atoms at rest. Vzz is the tensor's principal value of largest size. A coupling is the size of eQVzz/h, for the isotope's tabulated quadrupole moment Q (Stone, IAEA, INDC(NDS)-0833, 2021). A site's number counts its element's sites in the structure's order.", "The remaining notes are on the crystal's structure and ground state.", "r²SCAN puts Cu's and Ag's filled d levels too high, so such a compound's gap is typically 0.6 to 1.1 eV too narrow, and can close."], "caution": "Some of these results are doubtful; see the notes after them.", "structure": {"cell": {"a": 7.133, "b": 7.26, "c": 10.209}, "sites": [["Cu", "4e", 0, 0.25, 0.6242], ["Sc", "4a", 0, 0, 0], ["Ti", "4c", 0.25, 0.25, 0.25], ["S", "8h", 0, 0.015, 0.2517], ["S", "8i", 0.2489, 0.25, 0.0122]], "relaxed_in": "r²SCAN", "starting_structure": "a calculated one from the Alexandria database"}, "values": {"sites": {"Cu": {"Vzz_1e21_V_per_m2": 0.17, "asymmetry": 0.08, "Vzz_axis": "along b", "isotope": "63Cu", "quadrupole_coupling_size_MHz": 0.915, "highest_NQR_line_MHz": 0.458}, "Sc": {"Vzz_1e21_V_per_m2": 0.95, "asymmetry": 0.33, "isotope": "45Sc", "quadrupole_coupling_size_MHz": 5.04, "highest_NQR_line_MHz": 1.07}, "Ti": {"Vzz_1e21_V_per_m2": -1.9, "asymmetry": 0.69, "isotope": "49Ti", "quadrupole_coupling_size_MHz": 11.3, "highest_NQR_line_MHz": 2.31}, "S1": {"Vzz_1e21_V_per_m2": -3.16, "asymmetry": 0.76, "isotope": "33S", "quadrupole_coupling_size_MHz": 5.31, "highest_NQR_line_MHz": 2.9}, "S2": {"Vzz_1e21_V_per_m2": 3.3, "asymmetry": 0.54, "isotope": "33S", "quadrupole_coupling_size_MHz": 5.54, "highest_NQR_line_MHz": 2.9}}}, "ground_state": {"method": "r²SCAN", "program": "dft", "energy_above_hull_meV_per_atom": 0, "magnetic_order": "none"}, "notes_on_the_results": {"notes": ["By Löwdin's projections, Cu's d orbitals hold 9.72 electrons, and dxy + dx²−y² − (dxz + dyz)/2 − dz² is 0.00, with z along the axis of Vzz. These counts move charge from anions to cations, so they compare only between sites with like neighbours, and to about 0.03 electron. A positive imbalance makes Vzz more positive, but uneven p orbitals, which aren't counted, often outweigh it.", "At Sc, Ti, S1 and S2, a coarser mesh of k-points may change the gradient by up to a quarter, or by 0.04 × 10²¹ V/m² where it is small."]}, "run_times": {"this_property": ["r²SCAN single point with electric field gradients, 2 runs (14 atoms): 10 s (7×7×7 k-mesh) and 12 s (9×9×9 k-mesh) on 16 vCPUs (AMD EPYC).", "r²SCAN single point (14 atoms, 7×7×7 k-mesh): 17 s on 16 vCPUs (AMD EPYC).", "Together these used 10 vCPU-minutes."]}}